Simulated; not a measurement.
{"formula": "CsKHgF6", "space_group": "P3m1", "property": "effective masses", "method": {"name": "r²SCAN without spin–orbit coupling or phonons, as the bare bands' conductivity masses, averaged over each edge's carriers at 300 K", "program": "The DFT code and BoltzTraP2 26.3.1"}, "notes": ["A carrier's mass is the harmonic mean over directions.", "The distance to the next band is the least at one k-point, among the states within 0.1 eV of the edge.", "The masses are averaged over magnetic domains.", "Spin–orbit coupling on its heavy atoms can change the masses markedly.", "The moments are held in their order, which a real crystal may have lost at 300 K. Another order, even of nearly the same energy, can halve or double a heavy mass.", "Values are capped at 50 mₑ. A heavier mass is only rough, and the interpolation's noise can make it far too light.", "The remaining notes are on the crystal's structure and ground state.", "The gap of a halide in r²SCAN is typically 25 to 35% too narrow, by our tests.", "r²SCAN can choose the wrong magnetic order, or give one to a crystal that really has none."], "caution": "Some of these results are doubtful; see the notes after them.", "values": {"electron_mass_mₑ": 12, "electron_masses_by_direction_mₑ": {"in the ab plane": 8.2, "along c": "over 50"}, "electron_density_of_states_mass_mₑ": 16, "effective_density_of_conduction_states_at_300_K_per_cm3": 1.6e+21, "distance_to_the_next_conduction_band_of_its_spin_eV": 0.04, "hole_mass_mₑ": 22, "hole_masses_by_direction_mₑ": {"in the ab plane": 15, "along c": "over 50"}, "hole_density_of_states_mass_mₑ": 18, "effective_density_of_valence_states_at_300_K_per_cm3": 1.9e+21, "distance_to_the_next_valence_band_of_its_spin_eV": 0.05}, "structure": {"cell": {"a": 6.184, "c": 4.84}, "sites": [["Cs", "1a", 0, 0, 0], ["K", "1b", "1/3", "2/3", 0.4458], ["Hg", "1c", "2/3", "1/3", 0.7151], ["F", "3d", 0.4982, 0.5018, 0.9318], ["F", "3d", 0.8288, 0.1712, 0.4798]], "relaxed_in": "r²SCAN", "starting_structure": "a calculated one from the Alexandria database"}, "ground_state": {"method": "r²SCAN", "program": "dft", "energy_above_hull_meV_per_atom": 14, "magnetic_order": "antiferromagnetic"}, "notes_on_the_results": {"notes": ["Electrons: 8.16 mₑ in the ab plane and 360 along c, with a harmonic mean of 12.1. Their density-of-states mass, with all bands and valleys, is 15.9 mₑ. At the edge's own wavevector, the next band of its spin lies 0.12 eV higher. Among the states within 0.1 eV of the edge, that vertical distance falls to about 0.04 eV.", "Holes: 15.0 mₑ in the ab plane and 490 along c, with a harmonic mean of 22.2. Their density-of-states mass, with all bands and valleys, is 18.0 mₑ. At the edge's own wavevector, the next band of its spin lies 0.11 eV lower. Among the states within 0.1 eV of the edge, that vertical distance falls to about 0.05 eV.", "The gap of these bands, 1.20 eV, is well under HSE06's, 2.52, so their edges may be other states than the real ones, or have other shapes.", "The magnetic cell is twice as large as the crystal's primitive cell. That folds the bands, so the next band can be the same one, brought from another wavevector.", "The remaining notes are on the crystal's structure and ground state.", "The crystal's relaxation began in space group P3 with 9 atoms in the primitive cell, and ended within 0.03 Å of the higher symmetry of space group P3m1."], "on_the_method": {"known_error": "We have no test on magnets or on bands as narrow as its electrons' and holes', whose masses depend strongly on the functional, and whose real carriers often hop as small polarons."}}, "run_times": {"this_property": ["r²SCAN single point with band energies, 5 runs (18 atoms, 144 k-points, spin-polarised): from 55 s (bands at 1 k-point) to 2.1 min (bands at 320 k-points) on 16 vCPUs, summing to 7.9 min.", "BoltzTraP2, band interpolation and Boltzmann transport (18 atoms, 8 bands, 315 irreducible k-points): 5 s on 4 vCPUs (AMD EPYC).", "Together these used 2.1 vCPU-hours."]}}